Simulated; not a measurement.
{"formula": "Cs2MnI2Cl2", "space_group": "C2/m", "property": "effective masses", "method": {"name": "r²SCAN+U+rVV10 without spin–orbit coupling or phonons, as the bare bands' conductivity masses, averaged over each edge's carriers at 300 K", "program": "The DFT code and BoltzTraP2 26.3.1", "known_error": "We have no test on magnets, whose masses depend strongly on the functional and the U."}, "notes": ["A carrier's mass is the harmonic mean over directions.", "The distance to the next band is the least at one k-point, among the states within 0.1 eV of the edge.", "The masses are averaged over magnetic domains.", "Spin–orbit coupling on its heavy atoms can change the masses markedly.", "The moments are held in their order, which a real crystal may have lost at 300 K. Another order, even of nearly the same energy, can halve or double a heavy mass.", "These masses can depend strongly on the U, and with the same U two codes differed by a quarter in one of our tests. Real carriers in such a crystal may hop as small polarons, which are left out.", "The remaining notes are on the crystal's structure and ground state.", "In our tests on five chlorides and bromides, the gap in r²SCAN with a U was up to 1.5 eV too narrow.", "r²SCAN+U+rVV10 can choose the wrong magnetic order, or give one to a crystal that really has none."], "values": {"electron_mass_mₑ": 1.8, "electron_masses_by_direction_mₑ": {"along b": 0.79, "at 2° from c": 4.2, "at 2° from the normal to the bc plane": 6.8}, "electron_density_of_states_mass_mₑ": 2.5, "effective_density_of_conduction_states_at_300_K_per_cm3": 9.8e+19, "distance_to_the_next_conduction_band_of_its_spin_eV": 0.23, "hole_mass_mₑ": 2.9, "hole_masses_by_direction_mₑ": {"along b": 1.4, "at 4° from the normal to the bc plane": 4.7, "at 4° from c": 9.8}, "hole_density_of_states_mass_mₑ": 3.1, "effective_density_of_valence_states_at_300_K_per_cm3": 1.4e+20, "distance_to_the_next_valence_band_of_its_spin_eV": 0.17}, "structure": {"cell": {"a": 15.063, "b": 4.588, "c": 8.632, "beta": 117.28}, "sites": [["Cs", "4i", 0.1664, 0, 0.6773], ["Mn", "2a", 0, 0, 0], ["I", "4i", 0.4609, 0, 0.7312], ["Cl", "4i", 0.171, 0, 0.0717]], "relaxed_in": "r²SCAN+U+rVV10 (U = 1.7 eV on Mn)", "starting_structure": "a calculated one from the Alexandria database"}, "ground_state": {"method": "r²SCAN+U+rVV10", "program": "dft", "energy_above_hull_meV_per_atom": 71, "magnetic_order": "antiferromagnetic"}, "notes_on_the_results": {"notes": ["The magnetic cell is twice as large as the crystal's primitive cell. That folds the bands, so the next band can be the same one, brought from another wavevector."]}, "run_times": {"this_property": ["r²SCAN+U+rVV10 single point with band energies, 5 runs (14 atoms, 96 k-points, spin-polarised): from 38 s (bands at 62 k-points) to 1.8 min (bands at 295 k-points) on 16 vCPUs (Intel Xeon), summing to 7.3 min.", "BoltzTraP2, band interpolation and Boltzmann transport (14 atoms, 16 bands, 584 irreducible k-points): 15 s on 4 vCPUs (AMD EPYC).", "Together these used 2.0 vCPU-hours."]}}